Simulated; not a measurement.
{"series": "A free film of tetragonal (P4₂/nmc) Hf0.5Zr0.5O2 with (110) faces, 8 layers of cations thick, at its crystal's own lattice, with both faces ended alike", "what_changes": "the ending", "about": "These values are gathered from the members' own records, and the series may have further members that aren't given here. A pair of members is compared in the methods that have both. The methods disagree on it if two put it in opposite orders, each by more than any stated margin, and it's otherwise too close to tell if one is within that margin. Signs are counted likewise. A percentage is null where the mean size is within the margin. Agreement between methods doesn't show that they're right.", "quantities": [{"quantity": "the film's gap, in eV", "methods_and_checks": [{"for": ["bare"], "about": "Single points, in VASP unless another code is named, on r²SCAN+rVV10 structures that the learned potential PET-MAD searched, at 0 K with static nuclei. One-shot HSE06 is HSE06's energy and levels on r²SCAN+rVV10's orbitals, without self-consistency. The crystals' ionisation energies in HSE06, one-shot or self-consistent, against 9 from photoemission on oxides and GaN: 7% off on average (our mark is 10%), and 3 are too large in size; the changes between them are 71% off (mark 50%), and 24 of 27 go the right way. This missed our marks. A search with twice the effort, from another seed, found a lower form, by over 0.02 J/m², in 0 of 40 bare films that keep their phase. The largest gain was 0.00 J/m², or 0% of their mean surface energy. The records give the forms so found, but a film with no such start may have missed as much. One-shot gaps are wider than self-consistent ones by 10% in TiO2, 32% in CeO2, and within 5% of them in our other compounds that had both."}, {"for": ["2 × (H2O taken up) on each face"], "about": "Single points, in VASP unless another code is named, on r²SCAN+rVV10 structures that the learned potential PET-MAD searched, at 0 K with static nuclei. One-shot HSE06 is HSE06's energy and levels on r²SCAN+rVV10's orbitals, without self-consistency. The crystals' ionisation energies in HSE06, one-shot or self-consistent, against 9 from photoemission on oxides and GaN: 7% off on average (our mark is 10%), and 3 are too large in size; the changes between them are 71% off (mark 50%), and 24 of 27 go the right way. This missed our marks. A search with twice the effort, from another seed, found a lower form, by over 0.02 J/m², in 3 of 34 films with an ending or moved ions that keep their phase. The largest gain was 0.09 J/m², or 8% of their mean surface energy. The records give the forms so found, but a film with no such start may have missed as much. With hydrogen on the faces, the levels depend on which of several nearly tied arrangements is lowest. In 33 of our first 94 watered films with several forms, those within 0.1 eV of each other differed by over 0.5 eV in the vacuum's step, and by up to 1.9 eV, or 30% of an ionisation energy. One-shot gaps are wider than self-consistent ones by 10% in TiO2, 32% in CeO2, and within 5% of them in our other compounds that had both."}, {"for": ["2 × (O replaced by 2 F) on each face"], "about": "Single points, in VASP unless another code is named, on r²SCAN+rVV10 structures that the learned potential PET-MAD searched, at 0 K with static nuclei. One-shot HSE06 is HSE06's energy and levels on r²SCAN+rVV10's orbitals, without self-consistency. The crystals' ionisation energies in HSE06, one-shot or self-consistent, against 9 from photoemission on oxides and GaN: 7% off on average (our mark is 10%), and 3 are too large in size; the changes between them are 71% off (mark 50%), and 24 of 27 go the right way. This missed our marks. A search with twice the effort, from another seed, found a lower form, by over 0.02 J/m², in 3 of 34 films with an ending or moved ions that keep their phase. The largest gain was 0.09 J/m², or 8% of their mean surface energy. The records give the forms so found, but a film with no such start may have missed as much. One-shot gaps are wider than self-consistent ones by 10% in TiO2, 32% in CeO2, and within 5% of them in our other compounds that had both."}], "members": [{"member": "bare", "note": "A film that we count as having left this phase is 0.56 J/m² lower in r²SCAN+rVV10. Any faces with which it leaves its phase are passed over, so its faces needn't be those that it has at other thicknesses.", "r²SCAN+rVV10": 3.98, "one-shot HSE06": 5.21, "HSE06": 5.09}, {"member": "2 × (H2O taken up) on each face", "note": "A film that we count as having left this phase is 0.08 J/m² lower in r²SCAN+rVV10. The bare film that its change counts from is only metastable, 0.56 J/m² over one that has left the phase, in r²SCAN+rVV10.", "r²SCAN+rVV10": 4.82, "one-shot HSE06": 6.09, "HSE06": 5.93}, {"member": "2 × (O replaced by 2 F) on each face", "note": "A film that we count as having left this phase is 0.27 J/m² lower in r²SCAN+rVV10. Any faces with which it leaves its phase are passed over, so its faces needn't be those that it has at other thicknesses. The bare film that its change counts from is only metastable, 0.56 J/m² over one that has left the phase, in r²SCAN+rVV10.", "r²SCAN+rVV10": 4.72, "one-shot HSE06": 6.01, "HSE06": 5.9}], "agreement": {"margin": 0.05, "all methods": {"on_each_member's_sign": {"agree": 3, "disagree": 0}, "on_each_pair's_order": {"agree": 2, "disagree": 0, "too_close_to_tell": 1}}, "one-shot HSE06 against r²SCAN+rVV10": {"on_each_member's_sign": {"agree": 3, "disagree": 0}, "on_each_pair's_order": {"agree": 3, "disagree": 0}, "mean_difference": 1.26, "mean_absolute_difference_as_percent_of_the_mean_size": 28.0, "mean_absolute_difference_in_changes_between_members_as_percent_of_their_mean_size": 7.1}, "HSE06 against r²SCAN+rVV10": {"on_each_member's_sign": {"agree": 3, "disagree": 0}, "on_each_pair's_order": {"agree": 2, "disagree": 0, "too_close_to_tell": 1}, "mean_difference": 1.13, "mean_absolute_difference_as_percent_of_the_mean_size": 25.1, "mean_absolute_difference_in_changes_between_members_as_percent_of_their_mean_size": 8.3}}}, {"quantity": "the crystal's ionisation energy through the film's faces, as their mean, in eV", "methods_and_checks": [{"for": ["bare"], "about": "Single points, in VASP unless another code is named, on r²SCAN+rVV10 structures that the learned potential PET-MAD searched, at 0 K with static nuclei. One-shot HSE06 is HSE06's energy and levels on r²SCAN+rVV10's orbitals, without self-consistency. The crystals' ionisation energies in HSE06, one-shot or self-consistent, against 9 from photoemission on oxides and GaN: 7% off on average (our mark is 10%), and 3 are too large in size; the changes between them are 71% off (mark 50%), and 24 of 27 go the right way. This missed our marks. A search with twice the effort, from another seed, found a lower form, by over 0.02 J/m², in 0 of 40 bare films that keep their phase. The largest gain was 0.00 J/m², or 0% of their mean surface energy. The records give the forms so found, but a film with no such start may have missed as much. One-shot gaps are wider than self-consistent ones by 10% in TiO2, 32% in CeO2, and within 5% of them in our other compounds that had both."}, {"for": ["2 × (H2O taken up) on each face"], "about": "Single points, in VASP unless another code is named, on r²SCAN+rVV10 structures that the learned potential PET-MAD searched, at 0 K with static nuclei. One-shot HSE06 is HSE06's energy and levels on r²SCAN+rVV10's orbitals, without self-consistency. The crystals' ionisation energies in HSE06, one-shot or self-consistent, against 9 from photoemission on oxides and GaN: 7% off on average (our mark is 10%), and 3 are too large in size; the changes between them are 71% off (mark 50%), and 24 of 27 go the right way. This missed our marks. A search with twice the effort, from another seed, found a lower form, by over 0.02 J/m², in 3 of 34 films with an ending or moved ions that keep their phase. The largest gain was 0.09 J/m², or 8% of their mean surface energy. The records give the forms so found, but a film with no such start may have missed as much. With hydrogen on the faces, the levels depend on which of several nearly tied arrangements is lowest. In 33 of our first 94 watered films with several forms, those within 0.1 eV of each other differed by over 0.5 eV in the vacuum's step, and by up to 1.9 eV, or 30% of an ionisation energy. One-shot gaps are wider than self-consistent ones by 10% in TiO2, 32% in CeO2, and within 5% of them in our other compounds that had both."}, {"for": ["2 × (O replaced by 2 F) on each face"], "about": "Single points, in VASP unless another code is named, on r²SCAN+rVV10 structures that the learned potential PET-MAD searched, at 0 K with static nuclei. One-shot HSE06 is HSE06's energy and levels on r²SCAN+rVV10's orbitals, without self-consistency. The crystals' ionisation energies in HSE06, one-shot or self-consistent, against 9 from photoemission on oxides and GaN: 7% off on average (our mark is 10%), and 3 are too large in size; the changes between them are 71% off (mark 50%), and 24 of 27 go the right way. This missed our marks. A search with twice the effort, from another seed, found a lower form, by over 0.02 J/m², in 3 of 34 films with an ending or moved ions that keep their phase. The largest gain was 0.09 J/m², or 8% of their mean surface energy. The records give the forms so found, but a film with no such start may have missed as much. One-shot gaps are wider than self-consistent ones by 10% in TiO2, 32% in CeO2, and within 5% of them in our other compounds that had both."}], "members": [{"member": "bare", "note": "A film that we count as having left this phase is 0.56 J/m² lower in r²SCAN+rVV10. Any faces with which it leaves its phase are passed over, so its faces needn't be those that it has at other thicknesses.", "r²SCAN+rVV10": 7.99, "one-shot HSE06": 8.7, "HSE06": 8.69}, {"member": "2 × (H2O taken up) on each face", "note": "A film that we count as having left this phase is 0.08 J/m² lower in r²SCAN+rVV10. The bare film that its change counts from is only metastable, 0.56 J/m² over one that has left the phase, in r²SCAN+rVV10.", "r²SCAN+rVV10": 6.03, "one-shot HSE06": 6.74, "HSE06": 6.72}, {"member": "2 × (O replaced by 2 F) on each face", "note": "A film that we count as having left this phase is 0.27 J/m² lower in r²SCAN+rVV10. Any faces with which it leaves its phase are passed over, so its faces needn't be those that it has at other thicknesses. The bare film that its change counts from is only metastable, 0.56 J/m² over one that has left the phase, in r²SCAN+rVV10.", "r²SCAN+rVV10": 8.28, "one-shot HSE06": 8.98, "HSE06": 9.04}], "agreement": {"margin": 0.05, "all methods": {"on_each_member's_sign": {"agree": 3, "disagree": 0}, "on_each_pair's_order": {"agree": 3, "disagree": 0}}, "one-shot HSE06 against r²SCAN+rVV10": {"on_each_member's_sign": {"agree": 3, "disagree": 0}, "on_each_pair's_order": {"agree": 3, "disagree": 0}, "mean_difference": 0.707, "mean_absolute_difference_as_percent_of_the_mean_size": 9.5, "mean_absolute_difference_in_changes_between_members_as_percent_of_their_mean_size": 0.4}, "HSE06 against r²SCAN+rVV10": {"on_each_member's_sign": {"agree": 3, "disagree": 0}, "on_each_pair's_order": {"agree": 3, "disagree": 0}, "mean_difference": 0.717, "mean_absolute_difference_as_percent_of_the_mean_size": 9.6, "mean_absolute_difference_in_changes_between_members_as_percent_of_their_mean_size": 3.1}}}, {"quantity": "the mean surface stress, in N/m", "methods_and_checks": [{"for": ["bare"], "about": "Single points, in VASP unless another code is named, on r²SCAN+rVV10 structures that the learned potential PET-MAD searched, at 0 K with static nuclei. One-shot HSE06 is HSE06's energy and levels on r²SCAN+rVV10's orbitals, without self-consistency. It hasn't been checked against measurements. A search with twice the effort, from another seed, found a lower form, by over 0.02 J/m², in 0 of 40 bare films that keep their phase. The largest gain was 0.00 J/m², or 0% of their mean surface energy. The records give the forms so found, but a film with no such start may have missed as much."}, {"for": ["2 × (H2O taken up) on each face", "2 × (O replaced by 2 F) on each face"], "about": "Single points, in VASP unless another code is named, on r²SCAN+rVV10 structures that the learned potential PET-MAD searched, at 0 K with static nuclei. One-shot HSE06 is HSE06's energy and levels on r²SCAN+rVV10's orbitals, without self-consistency. It hasn't been checked against measurements. A search with twice the effort, from another seed, found a lower form, by over 0.02 J/m², in 3 of 34 films with an ending or moved ions that keep their phase. The largest gain was 0.09 J/m², or 8% of their mean surface energy. The records give the forms so found, but a film with no such start may have missed as much."}], "members": [{"member": "bare", "note": "A film that we count as having left this phase is 0.56 J/m² lower in r²SCAN+rVV10. Any faces with which it leaves its phase are passed over, so its faces needn't be those that it has at other thicknesses.", "r²SCAN+rVV10": 3.83}, {"member": "2 × (H2O taken up) on each face", "note": "A film that we count as having left this phase is 0.08 J/m² lower in r²SCAN+rVV10. The bare film that its change counts from is only metastable, 0.56 J/m² over one that has left the phase, in r²SCAN+rVV10.", "r²SCAN+rVV10": -0.28}, {"member": "2 × (O replaced by 2 F) on each face", "note": "A film that we count as having left this phase is 0.27 J/m² lower in r²SCAN+rVV10. Any faces with which it leaves its phase are passed over, so its faces needn't be those that it has at other thicknesses. The bare film that its change counts from is only metastable, 0.56 J/m² over one that has left the phase, in r²SCAN+rVV10.", "r²SCAN+rVV10": -0.59}]}]}